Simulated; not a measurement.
{"formula": "Mg3(BO3)2", "space_group": "Pnnm", "property": "the electronic and static permittivities, Born charges and optical vibrations at Γ", "method": {"name": "the dielectric response, starting from the crystal as relaxed in BLYP", "program": "our DFT code", "run_in": "BLYP", "as_run": ["Our DFT code calculated the response to a field and the vibrations at Γ by perturbation theory in BLYP, for the relaxed crystal."], "by_quantity": ["birefringence: BLYP, of the electrons alone, at long wavelengths; in size", "refractive index: BLYP, of the electrons alone, at long wavelengths"], "in_general": "Perturbation theory gives the electronic permittivity and, except in most magnets, the Born charges. Where it can't take the ground state's functional, another stands in. Harmonic vibrations give the ions' part. Against measurements, r²SCAN's electronic permittivity was typically 5% off (HSE06's 2%), at worst 31% high or 66% low, and the top frequency 3%. Across 120 crystals, r²SCAN's static permittivity was typically 4% off below 20, and 21% above. Our DFT code gives the electrons' response and force constants. A repeat uses VASP. Our own scripts take slopes where runs give only forces or Berry phases, impose symmetry and sum rules, find the modes, and apply Gonze and Lee's formulas."}, "notes": ["Our DFT code calculated the response to a field and the vibrations at Γ by perturbation theory in BLYP, for the relaxed crystal."], "structure": {"cell": {"a": 4.565, "b": 5.51, "c": 8.547}, "sites": [["Mg", "2a", 0, 0, 0], ["Mg", "4f", 0, 0.5, 0.1874], ["B", "4g", 0.4556, 0.254, 0], ["O", "4g", 0.251, 0.682, 0], ["O", "8h", 0.2001, 0.7046, 0.362]], "relaxed_in": "BLYP", "starting_structure": "a measured one from the Crystallography Open Database"}, "values": {"electronic_permittivity": 2.83, "static_permittivity": 8.1, "refractive_index": 1.681, "birefringence": 0.029, "lowest_optical_vibration_at_Γ_in_cm⁻¹": 143, "highest_vibration_at_Γ_without_the_longitudinal_shift_in_cm⁻¹": 1263, "highest_vibration_at_Γ_with_the_longitudinal_shift_in_cm⁻¹": 1357}, "notes_on_the_results": {"notes": ["Electronic permittivity ε∞, with the ions held: 2.88 along a, 2.79 along b and 2.81 along c, with a mean of 2.83. Well below the gap and above the vibrations, the mean gives a refractive index of 1.681, and the birefringence is 0.029.", "Born charges in e, as means over directions: Mg1 +2.02 (principal values +1.60, +2.15 and +2.30), Mg2 +2.16, B +2.07 (principal values +1.22, +2.31 and +2.68), O1 −1.79 (principal values −2.49, −1.61 and −1.27), O2 −1.72 (principal values −2.27, −1.50 and −1.39).", "Static permittivity, with the ions free and the cell held: 8.34 along a, 7.99 along b and 7.95 along c, with a mean of 8.09. Of the 5.27 that the ions add to the mean, 1.14 comes from the vibration at 297 cm⁻¹ (kinetic energy 67% Mg and 25% O), 0.68 from that at 390 cm⁻¹ (66% Mg and 33% O) and 0.64 from that at 339 cm⁻¹ (56% O and 44% Mg). The lowest vibration that adds 0.1 or more is at 249 cm⁻¹ (84% Mg and 12% O), and adds 0.44. The polar vibrations' mean frequency, weighted by what each adds and taken over inverse squares, is 323 cm⁻¹. That leaves out those under 171 cm⁻¹, which together add only 0.09.", "Optical vibrations at Γ, without the longitudinal shift, run from 143 to 1263 cm⁻¹, and number 63. The lowest one's kinetic energy is 61% O, 26% Mg and 13% B, and the highest one's 70% B and 29% O. With the field that a long polar wave brings, the highest frequency in any direction is 1357 cm⁻¹."]}, "run_times": {"this_calculation": ["Our DFT code, BLYP DFPT Γ-point phonons, permittivity and Born charges with their ground state (22 atoms, 48 k-points, further k-points of its own for the field's response): 20 s on 16 vCPUs (AMD EPYC)."]}}